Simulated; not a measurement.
{"series": "Loss of H from HfHₙ as a radical, in the gas", "what_changes": "the number of ligands, n", "about": "These values are gathered from the members' own records, and the series may have further members that aren't given here. A pair of members is compared in the methods that have both. The methods disagree on it if two put it in opposite orders, each by more than any stated margin, and it's otherwise too close to tell if one is within that margin. Signs are counted likewise. A percentage is null where the mean size is within the margin. Agreement between methods doesn't show that they're right.", "quantities": [{"quantity": "the reaction's enthalpy at 298 K, in kJ/mol", "methods_and_checks": ["Single points, in Gaussian bases, on PBE0-D3(BJ) structures, with shared vibrational and spin–orbit terms. CCSD(T) is in a triple-zeta basis, with MP2's correction to quadruple zeta. A member may never have been made. The check that follows covers only the members that are marked as within it. On 30 measured transition metals' bond enthalpies (nearly all to F, Cl or methyl, and none of them to Zr or Hf), ωB97M-V is off by a mean of 18 kJ/mol (4.8%), and passes the marks that were set beforehand."], "members": [{"member": "HfH4", "ωB97M-V": 333.1, "PBE0-D3(BJ)": 318.0, "r²SCAN-D4": 320.9, "ωB97M(2)": 330.6, "CCSD(T)": 333.7}, {"member": "HfH3", "note": "In ωB97M-V, HfH2 is a mixture of spins (⟨S²⟩ is 0.37, against 0.00 for a pure singlet), and its energy isn't corrected for that.", "ωB97M-V": 310.1, "PBE0-D3(BJ)": 307.1, "r²SCAN-D4": 314.1, "ωB97M(2)": 315.2, "CCSD(T)": 301.5}, {"member": "HfH2", "note": "In ωB97M-V, HfH2 is a mixture of spins (⟨S²⟩ is 0.37, against 0.00 for a pure singlet), and its energy isn't corrected for that. HfH has a degenerate ground state, whose spin–orbit lowering (about 17 kJ/mol to first order) is treated only roughly, and may be missed in part or wholly. Every method shares that error.", "ωB97M-V": 294.0, "PBE0-D3(BJ)": 293.8, "r²SCAN-D4": 301.8, "ωB97M(2)": 293.5, "CCSD(T)": 296.3}, {"member": "HfH", "note": "HfH has a degenerate ground state, whose spin–orbit lowering (about 17 kJ/mol to first order) is treated only roughly, and may be missed in part or wholly. Every method shares that error. Hf has a degenerate ground state, whose spin–orbit lowering (about 37 kJ/mol to first order) is treated only roughly, and may be missed in part or wholly. Every method shares that error.", "ωB97M-V": 243.5, "PBE0-D3(BJ)": 237.2, "r²SCAN-D4": 250.5, "ωB97M(2)": 242.1, "CCSD(T)": 246.9}], "agreement": {"margin": 4.0, "all methods": {"on_each_member's_sign": {"agree": 4, "disagree": 0}, "on_each_pair's_order": {"agree": 6, "disagree": 0}}, "PBE0-D3(BJ) against ωB97M-V": {"on_each_member's_sign": {"agree": 4, "disagree": 0}, "on_each_pair's_order": {"agree": 6, "disagree": 0}, "mean_difference": -6.15, "mean_absolute_difference_as_percent_of_the_mean_size": 2.1, "mean_absolute_difference_in_changes_between_members_as_percent_of_their_mean_size": 16.8}, "r²SCAN-D4 against ωB97M-V": {"on_each_member's_sign": {"agree": 4, "disagree": 0}, "on_each_pair's_order": {"agree": 6, "disagree": 0}, "mean_difference": 1.65, "mean_absolute_difference_as_percent_of_the_mean_size": 2.6, "mean_absolute_difference_in_changes_between_members_as_percent_of_their_mean_size": 22.1}, "ωB97M(2) against ωB97M-V": {"on_each_member's_sign": {"agree": 4, "disagree": 0}, "on_each_pair's_order": {"agree": 6, "disagree": 0}, "mean_difference": 0.175, "mean_absolute_difference_as_percent_of_the_mean_size": 0.8, "mean_absolute_difference_in_changes_between_members_as_percent_of_their_mean_size": 8.3}, "CCSD(T) against ωB97M-V": {"on_each_member's_sign": {"agree": 4, "disagree": 0}, "on_each_pair's_order": {"agree": 6, "disagree": 0}, "mean_difference": -0.575, "mean_absolute_difference_as_percent_of_the_mean_size": 1.3, "mean_absolute_difference_in_changes_between_members_as_percent_of_their_mean_size": 13.2}}}, {"quantity": "the length of the bond that breaks, in Å", "methods_and_checks": ["Relaxed in PBE0-D3(BJ), in the DFT code. On 33 measured gas-phase bond lengths, PBE0-D3(BJ) is off by a mean of 0.009 Å (0.5%), and passes the marks that were set beforehand."], "members": [{"member": "HfH4", "PBE0-D3(BJ)": 1.832}, {"member": "HfH3", "PBE0-D3(BJ)": 1.845}, {"member": "HfH2", "PBE0-D3(BJ)": 1.829}, {"member": "HfH", "PBE0-D3(BJ)": 1.816}]}]}